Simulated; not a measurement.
{"formula": "C8H10KNO6S", "space_group": "P-1", "property": "refractive index and optical absorption", "method": {"name": "r²SCAN+rVV10 by independent particles, moved to HSE06's gap, without excitons, local fields, phonons or spin–orbit coupling", "program": "dft", "known_error": "In our tests on 54 crystals with direct gaps over 1.2 eV, it missed the refractive index measured below the gap by 3% on average, while Abbe numbers were about a quarter too high, and absorption near the edge was often only half the measured."}, "notes": ["Local fields would lower the index and the absorption most for light polarised perpendicular to its layers. In our tests on four layered semiconductors, that index less the one within the layers was 0.2 to 0.6 too high, so a large birefringence may be half the real one, and a small one many times too small or of the wrong sign.", "Coordinates of k are in the reciprocal axes of the conventional cell.", "The remaining notes are on the crystal's structure and ground state.", "The gap in r²SCAN+rVV10 is typically 20 to 30% too narrow, by our tests."], "values": {"refractive_index_at_long_wavelengths": 1.69, "electronic_permittivity": 2.84, "refractive_index_at_589_nm": 1.72, "refractive_index_at_589_nm_by_polarisation": {"at 22° from b": 1.52, "at 32° from a": 1.75, "at 29° from c": 1.88}, "birefringence_at_long_wavelengths": 0.311, "birefringence_at_589_nm": 0.358, "abbe_number": 26, "onset_of_direct_absorption_at_1_per_μm_eV": 4.72, "onset_above_band_gap_eV": 0.07, "onset_of_direct_absorption_at_10_per_μm_eV": 4.74, "direct_absorption_at_589_nm_per_μm": 0, "efficiency_of_an_ideal_solar_cell_0.5_μm_thick_by_direct_absorption_percent": 0.0}, "structure": {"cell": {"a": 6.724, "b": 6.882, "c": 12.021, "alpha": 88.08, "beta": 81.43, "gamma": 78.88}, "sites": [["K", "2i", 0.2042, 0.2073, 0.0529], ["C", "2i", 0.1007, 0.6392, 0.3375], ["C", "2i", 0.1075, 0.7026, 0.4448], ["C", "2i", 0.2792, 0.6059, 0.2605], ["C", "2i", 0.2925, 0.7319, 0.4755], ["C", "2i", 0.3809, 0.8878, 0.7589], ["C", "2i", 0.4399, 0.8317, 0.6372], ["C", "2i", 0.4639, 0.633, 0.2895], ["C", "2i", 0.4715, 0.6954, 0.3972], ["O", "2i", 0.0429, 0.8433, 0.1031], ["O", "2i", 0.1133, 0.1249, 0.2794], ["O", "2i", 0.2095, 0.591, 0.9636], ["O", "2i", 0.2729, 0.5383, 0.1532], ["O", "2i", 0.3809, 0.1853, 0.4101], ["O", "2i", 0.4065, 0.8064, 0.0408], ["N", "2i", 0.285, 0.7967, 0.5854], ["H", "2i", 0.0316, 0.2705, 0.4949], ["H", "2i", 0.0411, 0.3851, 0.6873], ["H", "2i", 0.1276, -0.0166, 0.2709], ["H", "2i", 0.1429, 0.8184, 0.6333], ["H", "2i", 0.216, 0.1419, 0.3281], ["H", "2i", 0.2172, 0.9402, 0.7823], ["H", "2i", 0.4263, 0.7573, 0.8102], ["H", "2i", 0.3862, 0.2828, 0.5787], ["H", "2i", 0.3996, 0.3957, 0.7728], ["H", "2i", 0.4637, 1.0012, 0.7779], ["S", "2i", 0.2306, 0.7097, 0.0567]], "relaxed_in": "r²SCAN+rVV10", "starting_structure": "a measured one from the Crystallography Open Database"}, "ground_state": {"method": "r²SCAN+rVV10", "program": "dft", "energy_above_hull_meV_per_atom": 157, "magnetic_order": "none"}, "notes_on_the_results": {"notes": ["Every transition is moved up by 0.79 eV, which makes the least direct gap 4.72 eV, as in HSE06. The band gap in HSE06 is 4.65 eV, and without phonons nothing is absorbed between the two.", "The transition across r²SCAN+rVV10's least direct gap, at a point near k = (−0.12, 0.46, 0.27), is weak: its Kane energy 2|p|²/m is 0.60 eV, as a mean over polarisations. The first transition at that point whose mean Kane energy is 1 eV or more lies 0.19 eV higher. But absorption is strong just above that gap, so the transition across the least direct gap doesn't describe the edge.", "Some polarisation reaches 1 per μm at 4.72 eV, and at 4.93 eV all of them do, a spread of 0.21 eV. The first polarisation lies at 26° from c and the last at 18° from b, 89° apart.", "Up to 12 eV, the mean ε₂, smoothed, has peaks of 4.3 at 4.9 eV, 2.0 at 6.2 eV, 0.85 at 7.2 eV and 0.91 at 8.5 eV.", "The onsets share the error of HSE06's gap. In our tests on crystals other than halides to which it gave 4 to 6 eV, HSE06 missed 14 measured band gaps by 0.4 eV on average, nearly always too narrow, and 28 edges of absorption by as much, either way."]}, "run_times": {"this_property": ["HSE06 single point with band energies (54 atoms, 12 k-points, bands at 8 k-points): 55 s on 16 vCPUs (AMD EPYC).", "r²SCAN+rVV10 single point with independent-particle optics, 2 runs (54 atoms, 32 k-points): 31 s (1 k-point for the optics, 82 empty bands) and 5.2 min (131 empty bands) on 16 vCPUs (AMD EPYC).", "Together these used 1.8 vCPU-hours."]}}